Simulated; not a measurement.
{"formula": "Ca6MnO8", "space_group": "Fm-3m", "property": "electric field gradients and quadrupole couplings", "method": {"name": "r²SCAN+U (U = 1.7 eV on Mn)", "program": "dft", "known_error": "In our tests on 74 crystals, none a known magnet or with a U, 83 quadrupole couplings lay typically 10% from the measured ones, but small ones can be far off, and in four salts with nearly degenerate d orbitals Fe's Mössbauer splittings were mostly 1.6 to 3 times too large."}, "notes": ["The gradients are for atoms at rest. Vzz is the tensor's principal value of largest size. A coupling is the size of eQVzz/h, for the isotope's tabulated quadrupole moment Q (Stone, IAEA, INDC(NDS)-0833, 2021). A site's number counts its element's sites in the structure's order.", "The gradients are those of the magnetic state, whose order, uneven filling of the orbitals or slight distortion can give a site a gradient or an asymmetry that the structure's symmetry forbids. Where it makes a site's atoms differ, the largest is given. An NQR line leaves out the hyperfine field of that order, which would split it.", "The remaining notes are on the crystal's structure and ground state.", "In our tests on oxides, the gap in r²SCAN with a U missed measured ones by 0.5 eV on average, and was about as often too wide as too narrow.", "r²SCAN+U can choose the wrong magnetic order, or give one to a crystal that really has none."], "values": {"sites": {"Ca": {"Vzz_1e21_V_per_m2": 3.94, "asymmetry": 0.55, "isotope": "43Ca", "quadrupole_coupling_size_MHz": 3.89, "highest_NQR_line_MHz": 0.807}, "Mn": {"Vzz_1e21_V_per_m2": 0.0}, "O1": {"Vzz_1e21_V_per_m2": 0.0}, "O2": {"Vzz_1e21_V_per_m2": 7.9, "asymmetry": 0.0, "Vzz_axis": "along ⟨100⟩ (towards a neighbouring Mn)", "isotope": "17O", "quadrupole_coupling_size_MHz": 4.89, "highest_NQR_line_MHz": 1.47}}}, "structure": {"cell": {"a": 9.379}, "sites": [["Ca", "24d", 0, 0.25, 0.25], ["Mn", "4a", 0, 0, 0], ["O", "8c", 0.25, 0.25, 0.25], ["O", "24e", 0.2106, 0, 0]], "relaxed_in": "r²SCAN+U (U = 1.7 eV on Mn)", "starting_structure": "a calculated one, made by putting other elements into a structure from the Materials Project or the Crystallography Open Database and relaxing it with the learned potential PET-OMat"}, "ground_state": {"method": "r²SCAN+U", "program": "dft", "energy_above_hull_meV_per_atom": 19, "magnetic_order": "antiferromagnetic"}, "notes_on_the_results": {"notes": ["By Löwdin's projections, O2's p orbital along the axis of Vzz holds 1.56 electrons, and the two across it 1.74 each on average. These counts move charge from anions to cations, so they compare only between sites with like neighbours, and to about 0.03 electron. In our tests an imbalance of under 0.2 electron followed the gradient poorly."]}, "run_times": {"this_property": ["r²SCAN+U single point with electric field gradients (30 atoms, 108 k-points, spin-polarised): 16 s on 16 vCPUs (AMD EPYC).", "r²SCAN+U single point (30 atoms, 108 k-points, spin-polarised): 26 s on 16 vCPUs (AMD EPYC).", "Together these used 11 vCPU-minutes."]}}